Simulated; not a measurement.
{"formula": "Pu5Os3", "space_group": "I4/mcm", "property": "plasma frequency and Fermi velocity", "method": {"name": "r²SCAN", "program": "The DFT code and BoltzTraP2 26.3.1", "known_error": "In our tests on 28 metals, its plasma frequencies missed the measured ones by 13% in the median and were mostly too high, most of all in the magnets Fe and FeSn, at 1.7 and 2.6 times the measured."}, "notes": ["BoltzTraP2 interpolated the bands from 383 irreducible k-points. The sums over the Fermi surface are at 300 K, without spin–orbit coupling. The plasma frequency is Drude's, unscreened. All electrons are taken to have one mean free path λ, which isn't calculated. Correlations that make electrons heavier are left out.", "In reality an actinide's 5f bands are much changed by spin–orbit coupling and by correlation, which are left out, so these figures are only a rough guide wherever those bands reach the Fermi level.", "These are the figures of the magnetic order that is given, and can change much with that order.", "The remaining notes are on the crystal's structure and ground state.", "A partly filled 5f shell has several states in r²SCAN, and a calculation can end in one that is up to 0.1 eV per atom above the lowest, with another gap and another ranking of the magnetic orders. In our tests, r²SCAN's volumes for metals with moments on plutonium ran from 6% too small to 10% too large.", "The ground state's moments on plutonium are the spins alone, without the orbital moments that spin–orbit coupling brings. The real moments on plutonium, and their order, may be quite different, and in many such metals they vanish.", "DFT can miss strong correlation in the 5f bands of plutonium, so the real states at the Fermi level may be quite different.", "r²SCAN can give a metal moments that are too large, or that the real one lacks, and can choose the wrong order."], "caution": "The crystal's structure or ground state is in some doubt; see the notes after the results.", "structure": {"cell": {"a": 10.802, "c": 6.014}, "sites": [["Pu", "4b", 0, 0.5, 0.25], ["Pu", "16k", 0.0876, 0.2143, 0], ["Os", "4a", 0, 0, 0.25], ["Os", "8h", 0.1546, 0.6546, 0]], "relaxed_in": "r²SCAN", "starting_structure": "a measured one from the Crystallography Open Database"}, "values": {"plasma_frequency_eV": 2.08, "rms_fermi_velocity_1e5_m_per_s": 1.5, "resistivity_times_mean_free_path_1e-16_ohm_m2": 23.8, "lowest_plasma_frequency_eV": 1.93, "highest_plasma_frequency_eV": 2.15, "resistivity_times_mean_free_path_along_best_axis_1e-16_ohm_m2": 23.7, "resistivity_times_mean_free_path_along_worst_axis_1e-16_ohm_m2": 24.0, "spin_polarisation_of_current_percent": -56}, "ground_state": {"method": "r²SCAN", "program": "dft", "energy_above_hull_meV_per_atom": 16, "magnetic_order": "ferrimagnetic"}, "notes_on_the_results": {"notes": ["The plasma frequency is 2.15 eV in the ab plane and 1.93 along c, with a root mean square of 2.08.", "The resistivity times λ is 23.7 × 10⁻¹⁶ Ω m² in the ab plane and 24.0 along c, with a harmonic mean of 23.8.", "The mean plasma frequency is 0.98 eV for the majority spin and 1.83 eV for the minority spin, which add in squares. In these sums the two spins have 1.34 and 0.26 states per eV and atom, with root-mean-square velocities of 0.77 and 3.30 × 10⁵ m/s. With one relaxation time, the current's spin polarisation is 56%, in favour of the minority spin.", "The remaining notes are on the crystal's structure and ground state.", "Its cell's c ends 6% longer than in the measured structure from which it began, which is beyond the usual error."]}, "run_times": {"this_property": ["r²SCAN single point with band energies, 11 runs (16 atoms, 256 k-points, spin-polarised): from 2.7 min (bands at 78 k-points) to 4.6 min (bands at 160 k-points) on 16 vCPUs (AMD EPYC), summing to 42 min.", "BoltzTraP2, band interpolation and Boltzmann transport, 4 runs (16 atoms): from 7 s (36 bands, 36 irreducible k-points) to 9 s (37 bands, 383 irreducible k-points) on 4 vCPUs (AMD EPYC), summing to 30 s.", "Together these used 11 vCPU-hours."]}}